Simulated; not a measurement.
{"formula": "C8H7CoN3O2S2", "space_group": "P-1", "property": "surface energy and band edges", "of": {"face": "(0 0 1)", "termination": "H, with H (out of CH2) at 0.46 Å, O (out of CHO) at 0.74 Å, C at 0.98 Å, CH (out of CHO) at 1.45 Å, CH (out of CH2) at 1.70 Å and H at 2.30 Å beneath it as cut"}, "method": {"name": "r²SCAN+rVV10 on a slab", "program": "dft"}, "notes": ["The cut isn't flat, but goes round some atoms.", "The cut breaks no bond between nearest neighbours.", "The slab is bare and stoichiometric. A learned potential (PET-OMat) chose its cut and starting positions, from which r²SCAN+rVV10 relaxed it.", "The remaining notes are on the crystal's structure and ground state.", "Without a U, the gap in r²SCAN+rVV10 of a compound with moments on an open d shell can be several times too narrow.", "r²SCAN+rVV10 can choose the wrong magnetic order, or give one to a crystal that really has none."], "caution": "Some of these results are doubtful; see the notes after them.", "values": {"surface_energy_J_per_m2": null, "ionisation_energy_eV": null, "electron_affinity_eV": null}, "structure": {"cell": {"a": 7.373, "b": 8.242, "c": 10.074, "alpha": 71.74, "beta": 68.83, "gamma": 79.08}, "sites": [["Co", "2i", 0.1284, 0.1559, -0.0073], ["C", "2i", 0.0498, 0.8188, 0.3508], ["C", "2i", 0.1137, 0.7024, 0.4588], ["C", "2i", 0.1697, 0.5455, 0.8504], ["C", "2i", 0.2402, 0.5597, 0.426], ["C", "2i", 0.2376, 0.6666, 0.1767], ["C", "2i", 0.3068, 0.5457, 0.281], ["C", "2i", 0.405, 0.2926, 0.5122], ["C", "2i", 0.4779, 0.0499, 0.1418], ["O", "2i", 0.0313, 0.9094, 0.1147], ["O", "2i", 0.2856, 0.4456, 0.5387], ["N", "2i", 0.1083, 0.7972, 0.2134], ["N", "2i", 0.1567, 0.3983, 0.8777], ["N", "2i", 0.3794, 1.0422, 0.8831], ["H", "2i", 0.0637, 0.7184, 0.5696], ["H", "2i", 0.0503, 0.0694, 0.6337], ["H", "2i", 0.2777, 0.6639, 0.0629], ["H", "2i", 0.3415, 0.2277, 0.462], ["H", "2i", 0.4082, 0.4412, 0.2479], ["H", "2i", 0.4486, 0.6765, 0.5611], ["H", "2i", 0.4082, 0.2129, 0.6203], ["S", "2i", 0.1907, 0.7494, 0.8167], ["S", "2i", 0.2792, 0.1793, 0.1731]], "relaxed_in": "r²SCAN+rVV10", "starting_structure": "a measured one from the Crystallography Open Database", "slab": {"atoms": 184, "thickness_A": 18.1, "surface_cell": {"a": 9.96, "b": 12.05, "gamma": 83.5}}}, "ground_state": {"method": "r²SCAN+rVV10", "program": "dft", "energy_above_hull_meV_per_atom": 362, "magnetic_order": "antiferromagnetic"}, "notes_on_the_results": {"notes": ["More than 3.5 Å below the face, neighbouring atoms move 0.5 Å against each other as the slab relaxes, so it may no longer be a piece of this crystal. So its figures are unreliable, and none is given as a value.", "The remaining notes are on the crystal's structure and ground state.", "The crystal's relaxation moved far from the starting structure.", "Its volume ends 6% smaller and its cell's a ends 6% shorter than in the measured structure from which it began. The calculation leaves out thermal and zero-point expansion."], "on_the_method": {"known_error": "None applies, since it gives no value."}}, "run_times": {"this_property": ["The learned potential PET-OMat, first guess at the structure, which DFT may not use (92 atoms): 29 s on 4 vCPUs (Intel Xeon).", "The learned potential PET-OMat, screening and relaxations of candidate slabs, 6 runs: from 7 s (at most 96 atoms) to 21 min (at most 200 atoms, 6 faces) on 16 vCPUs, summing to 49 min.", "r²SCAN+rVV10 relaxation in a fixed cell, 5 runs (4 k-points, spin-polarised, cell with vacuum): from 7.4 min (276 atoms, 12 steps) to 15 min (276 atoms, 9 steps) on 16 vCPUs, summing to 59 min.", "r²SCAN+rVV10 single point, 10 runs (spin-polarised): from 21 s (92 atoms, 16 k-points) to 5.1 min (276 atoms, 4 k-points, cell with vacuum) on 16 vCPUs, summing to 24 min.", "r²SCAN+rVV10 single point with band energies, 3 runs (spin-polarised): from 41 s (92 atoms, 8 k-points, bands at 1 k-point) to 14 min (276 atoms, 4 k-points, bands at 14 k-points, cell with vacuum) on 16 vCPUs, summing to 20 min.", "HSE06 single point with band energies (92 atoms, 8 k-points, bands at 1 k-point, spin-polarised): 2.1 min on 32 vCPUs (AMD EPYC).", "HSE06 single point, 2 runs (184 atoms, 2 k-points, spin-polarised, cell with vacuum): 6.2 to 17 min each on 16 vCPUs.", "Together these used 48 vCPU-hours.", "These runs were for 3 cuts of its faces together."]}}